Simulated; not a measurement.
{"formula": "BaPdRhO6", "space_group": "P312", "property": "magnetic ground state among collinear orders", "method": {"name": "r²SCAN", "program": "dft", "known_error": "On insulators without a U in our tests, it told rightly whether a magnet has a net moment or is an antiferromagnet in 124 of 135, missed measured ordered moments by 0.4 μB on average, and gave an order to 9 of 22 that really have none. Its competing phases and elements may have used one too. Put on one zero, their energies agreed within 0.13 meV per atom in nine of ten, but about one magnetic run in fifty ended in another state."}, "notes": ["The moments are spins alone, and a site's is that within a sphere whose radius is about 0.4 of its atom's shortest bond. That holds only a third to three quarters of a 4d or 5d ion's spin."], "caution": "Some of these results are doubtful; see the notes after them.", "structure": {"cell": {"a": 5.203, "c": 5.758}, "sites": [["Ba", "1a", 0, 0, 0], ["Pd", "1d", "1/3", "2/3", 0.5], ["Rh", "1f", "2/3", "1/3", 0.5], ["O", "6l", 0.3794, 0.0074, 0.6867]], "relaxed_in": "r²SCAN", "starting_structure": "a calculated one from the Alexandria database"}, "values": {"magnetic_order": "antiferromagnetic", "kind_of_order_is_decided_in_this_method": true, "net_moment_μB_per_formula_unit": 0.0, "site_moments_μB": {"Pd": [0.11, -0.11], "Rh": [1.06, -1.06], "O": [0.22, -0.22]}, "list_of_orders": [{"order": "the ground state's order (spins opposed in none of the Rh–Rh pairs at 5.20 Å and all at 5.76 Å)", "energy_meV_per_magnetic_atom": -6.4}, {"order": "parallel spins", "energy_meV_per_magnetic_atom": 0}, {"order": "spins opposed in 2/3 of the Rh–Rh pairs at 5.20 Å and none at 5.76 Å", "energy_meV_per_magnetic_atom": 9.0}, {"order": "spins opposed in 2/3 of the Rh–Rh pairs at 5.20 Å and half at 5.76 Å", "energy_meV_per_magnetic_atom": 10.2}]}, "ground_state": {"method": "r²SCAN", "program": "dft", "energy_above_hull_meV_per_atom": 95}, "notes_on_the_results": {"notes": ["By their coarse meshes of k-points, the list's energies can be several meV off.", "Spins are parallel out to 5.20 Å, and opposed in all of the Rh–Rh pairs at 5.76 Å and in all at 7.76 Å. The spins form alternating (001) layers, 5.8 Å apart.", "This is the lowest state found from ten collinear starts. The list's distances and energies, per Rh, are from rougher runs with fewer k-points, on the structure relaxed from parallel spins. With the full k-points, and relaxed only where that promised a gain, this state lies 6.4 meV per Rh below parallel spins. Relaxing this order promised next to no gain, so its structure is the one to which the parallel start relaxed. The list leaves out further states, from +11.2 up.", "Without a U, the gap in r²SCAN of a compound with moments on an open d shell can be several times too narrow.", "The ground state leaves out spin–orbit coupling, which is strong on Rh, and can change or remove the moments, and with them the order and any gap."]}}